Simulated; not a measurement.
{"formula": "SrAlSiN3", "space_group": "P2_1", "property": "electronic permittivity and Born charges", "method": {"name": "HSE06 perturbation theory, with the ions held, on the structure from r²SCAN", "program": "dft", "known_error": "In our tests of HSE06 on 19 crystals without moments, the electronic permittivity was typically 2% from the measured one, and at worst 35% too low."}, "notes": ["The indices and the reflectance, at normal incidence, hold well below the gap and above the vibrations, and the polarisability is by Clausius and Mossotti's relation. A single permittivity is a mean over directions, and the single index and the reflectance follow from the mean electronic permittivity. The principal indices are listed lowest first, and the birefringence is their spread.", "Tensors have x along a and y in the plane of a and b, and a Born tensor is that of the atom at its site's listed position, with a row for each direction of the field. An element's sites are numbered in the structure's order.", "The structure's stability wasn't tested in HSE06.", "The remaining notes are on the crystal's structure and ground state.", "The gap in r²SCAN is typically 20 to 30% too narrow, by our tests."], "caution": "Some of these results are doubtful; see the notes after them.", "structure": {"cell": {"a": 5.692, "b": 5.16, "c": 5.725, "beta": 119.35}, "sites": [["Sr", "2a", 0.1835, 0, 0.1891], ["Al", "2a", 0.4737, 0.982, 0.8266], ["Si", "2a", 0.1708, 0.4875, 0.5277], ["N", "2a", 0.1386, 0.1572, 0.6033], ["N", "2a", 0.2831, 0.5005, 0.2996], ["N", "2a", 0.3825, 0.6331, 0.8354]], "relaxed_in": "r²SCAN", "starting_structure": "a calculated one from the Materials Project"}, "values": {"electronic_permittivity": 4.43, "refractive_index": 2.1, "principal_refractive_indices": [2.075, 2.104, 2.135], "birefringence": 0.061, "reflectance_below_the_gap": 0.127, "electronic_polarisability_Å3_per_formula_unit": 9.33, "electronic_permittivity_tensor": [[4.49, 0, -0.11], [0, 4.43, 0], [-0.11, 0, 4.37]], "born_charges_e": [{"site": "Sr", "mean": 2.5, "tensor": [[2.57, 0.04, -0.06], [0.04, 2.48, 0.07], [-0.08, 0.06, 2.45]]}, {"site": "Al", "mean": 2.65, "tensor": [[2.65, -0.05, -0.07], [-0.09, 2.57, 0], [-0.13, 0.13, 2.72]]}, {"site": "Si", "mean": 3.11, "tensor": [[3.19, -0.06, -0.18], [-0.12, 3.15, -0.02], [-0.12, 0.09, 2.98]]}, {"site": "N1", "mean": -2.73, "tensor": [[-2.86, -0.38, -0.27], [-0.31, -3.07, 0.1], [-0.23, 0.08, -2.26]]}, {"site": "N2", "mean": -2.81, "tensor": [[-3.23, 0.01, 0.63], [0.03, -2.48, 0.01], [0.62, -0.01, -2.71]]}, {"site": "N3", "mean": -2.71, "tensor": [[-2.32, -0.2, -0.06], [-0.14, -2.65, -0.18], [-0.06, -0.19, -3.16]]}]}, "ground_state": {"method": "r²SCAN", "program": "dft", "energy_above_hull_meV_per_atom": 6, "magnetic_order": "none"}, "notes_on_the_results": {"notes": ["Those differ slightly, which adds to the error of any difference between the runs, and can by itself fail a check.", "The field's first k-mesh was too coarse, so HSE06's response is from a finer one."]}, "run_times": {"this_property": ["HSE06 single point (12 atoms, 16 k-points): 5 s on 16 vCPUs (AMD EPYC).", "HSE06 DFPT permittivity and Born charges with their ground state (12 atoms, 16 k-points): 3.0 min on 16 vCPUs (AMD EPYC).", "HSE06 DFPT permittivity and Born charges with their ground state (12 atoms, 64 k-points, further k-points of its own for the field's response): 54 s on 16 vCPUs (AMD EPYC).", "Together these used 63 vCPU-minutes."]}}